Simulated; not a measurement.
{"formula": "ZnGa2S4", "space_group": "I-4", "property": "surface energy and band edges", "of": {"face": "(1 0 0)", "termination": "half a plane of S, with ZnGa2 at 1.35 Å beneath it as cut"}, "method": {"name": "r²SCAN on a slab, with HSE06 for the band edges that are marked so", "program": "dft", "known_error": "In our tests on ten faces, ionisation energies were on average 0.4 eV off in HSE06 and 0.8 in r²SCAN, and up to 1.1 and 1.7 too low (MgO), and seven faces' affinities 0.3 and 0.4 eV off on average, and up to 0.9 and 1.2; the surface energy is untested."}, "notes": ["The band edges are the crystal's own, and leave out the face's states in the gap.", "The cut leaves half of one plane on each side, and a face that ends in a whole plane can have very different values.", "The cut breaks 3.6 Ga–S (2.29 Å) and 3.6 Zn–S (2.34 Å) bonds per nm², for the two new faces together.", "The slab is bare and stoichiometric. A learned potential (PET-OMat) chose its cut and starting positions, from which r²SCAN relaxed it, with its middle held. A reconstruction may have been missed.", "The remaining notes are on the crystal's structure and ground state.", "The gap in r²SCAN is typically 20 to 30% too narrow, by our tests."], "values": {"surface_energy_J_per_m2": 0.62, "ionisation_energy_eV": 7.38, "electron_affinity_eV": 4.45, "ionisation_energy_hse06_eV": 7.82, "electron_affinity_hse06_eV": 4.27, "gap_at_face_eV": 2.05, "filled_surface_states_above_valence_top_eV": 0.88, "tensile_surface_stress_averaged_over_directions_N_per_m": 0.0, "outer_atoms_move_out_from_slab_middle_A": {"S": 0.1}}, "structure": {"cell": {"a": 5.311, "c": 10.399}, "sites": [["Zn", "2a", 0, 0, 0], ["Ga", "2b", 0, 0, 0.5], ["Ga", "2c", 0, 0.5, 0.25], ["S", "8g", 0.241, 0.2503, 0.6301]], "relaxed_in": "r²SCAN", "starting_structure": "a calculated one from the Materials Project", "slab": {"atoms": 42, "thickness_A": 15.9, "surface_cell": {"a": 5.31, "b": 10.4, "gamma": 90.0}}}, "ground_state": {"method": "r²SCAN", "program": "dft", "energy_above_hull_meV_per_atom": 0, "magnetic_order": "none"}, "run_times": {"this_property": ["The learned potential PET-OMat, first guess at the structure, which DFT may not use (7 atoms): 18 s on 4 vCPUs (AMD EPYC).", "The learned potential PET-OMat, screening and relaxations of candidate slabs, 4 runs (at most 128 atoms): from 50 s (1 face) to 4.3 min (13 faces) on 16 vCPUs (AMD EPYC), summing to 7.6 min.", "r²SCAN single point, 17 runs: from 15 s (56 atoms, 2 k-points, cell with vacuum) to 3.1 min (42 atoms, 81 k-points, cell with vacuum) on 16 vCPUs (AMD EPYC), summing to 15 min.", "r²SCAN single point, 8 runs: from 9 s (7 atoms, 112 k-points) to 41 s (28 atoms, 8 k-points, cell with vacuum) on 4 vCPUs (AMD EPYC), summing to 2.6 min.", "r²SCAN relaxation in a fixed cell, 6 runs (cell with vacuum): from 19 s (28 atoms, 8 k-points, 4 steps) to 86 s (84 atoms, 6 k-points, 6 steps) on 16 vCPUs (AMD EPYC), summing to 4.7 min.", "r²SCAN single point with band energies, 3 runs (cell with vacuum): from 49 s (42 atoms, 8 k-points, bands at 18 k-points) to 2.6 min (84 atoms, 6 k-points, bands at 14 k-points) on 16 vCPUs (AMD EPYC), summing to 6.0 min.", "r²SCAN single point with band energies, 2 runs (7 atoms, bands at 1 k-point): 7 s (75 k-points) and 7 s (4×4×4 k-mesh) on 4 vCPUs (AMD EPYC).", "HSE06 single point with band energies (7 atoms, 75 k-points, bands at 3 k-points): 18 s on 16 vCPUs (AMD EPYC).", "HSE06 single point, 3 runs (cell with vacuum): from 5.9 min (56 atoms, 2 k-points) to 30 min (56 atoms, 4 k-points) on 16 vCPUs (AMD EPYC), summing to 43 min.", "Together these used 21 vCPU-hours.", "These runs were for 6 cuts of its faces together."]}}